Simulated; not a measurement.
{"formula": "Ba2SnS5", "space_group": "P2_1/c", "property": "electric field gradients and quadrupole couplings", "method": {"name": "r²SCAN+rVV10", "program": "dft", "known_error": "In our tests on 74 crystals, 83 quadrupole couplings of various elements lay typically 10% from the measured ones, and within 25% four times in five, though small ones can be far off."}, "notes": ["The gradients are for atoms at rest. Vzz is the tensor's principal value of largest size. A coupling is the size of eQVzz/h, for the isotope's tabulated quadrupole moment Q (Stone, IAEA, INDC(NDS)-0833, 2021). A site's number counts its element's sites in the structure's order.", "Spin–orbit coupling is left out, which can move the gradients at and beside Sn. In our tests it moved some heavy elements' by next to nothing, and Bi's in Bi₂Se₃ by over half.", "The remaining notes are on the crystal's structure and ground state.", "The gap in r²SCAN+rVV10 is typically 20 to 30% too narrow, by our tests."], "caution": "Some of these results are doubtful; see the notes after them.", "structure": {"cell": {"a": 9.061, "b": 8.455, "c": 12.246, "beta": 113.5}, "sites": [["Ba", "4e", 0.0344, 0.1331, 0.348], ["Ba", "4e", 0.4155, 0.136, 0.1744], ["Sn", "4e", 0.3398, 0.7082, 0.985], ["S", "4e", 0.0506, 0.2502, 0.1018], ["S", "4e", 0.133, 0.5802, 0.4405], ["S", "4e", 0.2694, 0.627, 0.784], ["S", "4e", 0.2838, 0.5107, 0.101], ["S", "4e", 0.4038, 0.1765, 0.9047]], "relaxed_in": "r²SCAN+rVV10", "starting_structure": "a guess, made by putting other elements into another crystal's structure, and relaxing or resizing it with learned potentials"}, "values": {"sites": {"Ba1": {"Vzz_1e21_V_per_m2": 8.1, "asymmetry": 0.57, "isotope": "137Ba", "quadrupole_coupling_size_MHz": 46.2, "highest_NQR_line_MHz": 24.3}, "Ba2": {"Vzz_1e21_V_per_m2": 4.82, "asymmetry": 0.46, "isotope": "137Ba", "quadrupole_coupling_size_MHz": 27.5, "highest_NQR_line_MHz": 14.2}, "Sn": {"Vzz_1e21_V_per_m2": 11.2, "asymmetry": 0.18}, "S1": {"Vzz_1e21_V_per_m2": 29.3, "asymmetry": 0.03, "Vzz_axis": "towards a neighbouring S", "isotope": "33S", "quadrupole_coupling_size_MHz": 49.2, "highest_NQR_line_MHz": 24.6}, "S2": {"Vzz_1e21_V_per_m2": 19.5, "asymmetry": 1.0, "isotope": "33S", "quadrupole_coupling_size_MHz": 32.7, "highest_NQR_line_MHz": 18.9}, "S3": {"Vzz_1e21_V_per_m2": 14.6, "asymmetry": 0.2, "Vzz_axis": "towards a neighbouring Sn", "isotope": "33S", "quadrupole_coupling_size_MHz": 24.5, "highest_NQR_line_MHz": 12.3}, "S4": {"Vzz_1e21_V_per_m2": 15.3, "asymmetry": 0.03, "Vzz_axis": "towards a neighbouring Sn", "isotope": "33S", "quadrupole_coupling_size_MHz": 25.7, "highest_NQR_line_MHz": 12.8}, "S5": {"Vzz_1e21_V_per_m2": 15.2, "asymmetry": 0.2, "Vzz_axis": "towards a neighbouring Sn", "isotope": "33S", "quadrupole_coupling_size_MHz": 25.5, "highest_NQR_line_MHz": 12.9}}}, "ground_state": {"method": "r²SCAN+rVV10", "program": "dft", "energy_above_hull_meV_per_atom": 0, "magnetic_order": "none"}, "notes_on_the_results": {"notes": ["By Löwdin's projections, S1's p orbital along the axis of Vzz holds 1.00 electrons, and the two across it 1.74 each on average; S2's p orbital along the axis of Vzz holds 1.11 electrons, and the two across it 1.64 each on average; S4's p orbital along the axis of Vzz holds 1.32 electrons, and the two across it 1.70 each on average. These counts move charge from anions to cations, so they compare only between sites with like neighbours, and to about 0.03 electron. In our tests such counts followed large changes of a gradient, but not always those of about 10%.", "Where the asymmetry is near 1, Vzz's sign and axis say little."]}, "run_times": {"this_property": ["r²SCAN+rVV10 single point with electric field gradients (32 atoms, 48 k-points): 28 s on 16 vCPUs (AMD EPYC).", "r²SCAN+rVV10 single point (32 atoms, 48 k-points): 25 s on 16 vCPUs (AMD EPYC).", "Together these used 14 vCPU-minutes."]}}